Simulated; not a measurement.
{"formula": "MgMoTeO6", "space_group": "P2_12_12", "property": "point defect", "of": {"defect": "Te vacancy"}, "method": {"name": "r²SCAN+rVV10 supercell at one k-point, searched from several starting structures in PBEsol, corrected for its size, and set against HSE06's band edges", "program": "VASP 6.6.1, with our DFT code for the band edges and the permittivity, and pydefect 0.10.1 for the correction", "known_error": "This sort of defect wasn't checked systematically, but donors' levels deeper than 0.1 eV were 0.4 eV from measured ones on average, and anion vacancies' 0.6 eV; formation energies were 0.5 eV off for Schottky and Frenkel pairs, nearly all in halides, and a like calculation of neutral oxygen vacancies was 0.8 eV off."}, "notes": ["Charges from +4 to −4 were calculated, in a supercell of 72 atoms whose images lie 10.3 Å apart. There, at one mean-value k-point, away from Γ, VASP relaxed 51 defect structures with PBEsol, and then, with r²SCAN+rVV10, the best at each charge that the defect held. A relaxation stops, often at its first step in the second functional, once it is predicted to gain under 4 meV more in the first or 8 meV in the second, and that gain is counted. One that runs out of steps may have up to 50 meV left. The size correction (after Kumagai and Oba) uses a static permittivity of 6 to 21 by axis.", "Each charge's spin was chosen at a k-point that splits degenerate levels, and in PBEsol unless another came close there, so a higher one may be the true one. Only the nearest neighbours are listed, so longer bonds may be left out.", "The remaining notes are on the crystal's structure and ground state.", "In a wide-gap oxide of Ti, V, Nb, Ta, Mo or W, the gap in r²SCAN+rVV10 is typically 0 to 15% below the measured edge of absorption, by our tests."], "caution": "Some of these results are doubtful; see the notes after them.", "structure": {"cell": {"a": 5.02, "b": 5.255, "c": 8.816}, "sites": [["Mg", "2a", 0, 0, 0.0317], ["Mo", "2b", 0, 0.5, 0.6889], ["Te", "2b", 0, 0.5, 0.2465], ["O", "4c", 0.1492, 0.2831, 0.5721], ["O", "4c", 0.2233, 0.671, 0.1065], ["O", "4c", 0.2346, 0.1733, 0.2068]], "relaxed_in": "r²SCAN+rVV10", "starting_structure": "a measured one from the Crystallography Open Database"}, "values": {"stable_charges": null, "transition_levels": null, "formation_energy_with_fermi_level_at_valence_band_top_eV": null, "formation_energy_with_fermi_level_in_mid_gap_eV": null}, "ground_state": {"method": "r²SCAN+rVV10", "program": "our DFT code", "energy_above_hull_meV_per_atom": 11, "magnetic_order": "none"}, "notes_on_the_results": {"notes": ["The band edges are HSE06's, by our DFT code, 4.2 eV apart. Aligned by the mean electrostatic potential, HSE06's valence-band top lies 0.55 eV below r²SCAN+rVV10's, and its conduction-band bottom 0.33 eV above r²SCAN+rVV10's, whose gap is 3.31 eV with the supercell's settings. These values leave out spin–orbit coupling, which narrows the ground state's gap by 0.03 eV. Unless it is said below, a deep level stays put while those edges move, so its depth changes by that edge's shift.", "The defect's levels aren't settled, since at a charge of +4 the whole cell rearranged. Started from the same rearrangement, the perfect supercell gains nothing that matters in PBEsol, so the rearrangement is the defect's own, and reaches too far for this cell.", "The study goes on without counting those runs of the defect, so none of the numbers below is settled. As the Fermi level rises through the gap, the defect's charge goes from +3 to 0, then −1, then −2, then −3, then −4. (+3/0) lies 0.87 eV above the valence-band top and 3.32 eV below the conduction-band bottom. It takes more than one electron at once (negative U), and there the charge +2 lies 0.26 eV higher and +1 lies 0.01 eV higher. (0/−1) lies 1.48 eV above the valence-band top and 2.71 eV below the conduction-band bottom. (−1/−2) lies 2.18 eV above the valence-band top and 2.01 eV below the conduction-band bottom. (−2/−3) isn't settled: it comes out 2.28 eV above the valence-band top and 1.91 eV below the conduction-band bottom, but would move towards the trapped hole's level by as much as that one is too deep. The crossing (−2/−4) doesn't depend on that, and lies 2.53 eV above the valence-band top. (−3/−4) lies 2.78 eV above the valence-band top and 1.41 eV below the conduction-band bottom: its hole traps itself on a single O (one with 2 Mg and 1 Mo neighbours). That comes from the closed shell's own orbital, counted from the band edge, which avoids the self-interaction that spreads such a carrier. This level moves with that edge, so HSE06's shift is no part of its depth.", "At a charge of −4, its 4 nearest O (at first 1.89 to 2.11 Å away) move by 0.1 to 0.5 Å outwards. At a charge of −2, its 4 nearest O (at first 1.89 to 2.11 Å away) move by 0.1 to 0.5 Å outwards. At a charge of −1, with one unpaired electron and 93% of the atoms' spin on two O, its 4 nearest O (at first 1.89 to 2.11 Å away) move by up to 0.2 Å outwards and 0.1 Å inwards, and two O have formed a bond of 1.34 Å. At a charge of 0, with two unpaired electrons and 90% of the atoms' spin on two O, one O atom nearby moves 1.1 Å, and then has 1 O at 1.24 Å, while one other O atom moves 0.6 Å. At a charge of +3, with one unpaired electron and 94% of the atoms' spin on two O, one O atom nearby moves 2.6 Å, into the empty site, and then has 2 O at 1.29 to 1.51 Å. At a charge of −3 the defect has the trapped hole. 84% of its orbital is on one O. The O's 2 bonds to Mg, of 1.95 to 2.06 Å, lengthen by 0.01 Å, and its bond to Mo, of 1.95 Å, lengthens by 0.41 Å. The O moves 0.25 Å relative to those neighbours. Farther out, one O at 3.63 Å moves most, by 0.35 Å outwards.", "Formation energy, not settled: 5.13 eV with the Fermi level in mid-gap (3.14 eV at the valence-band top and −2.29 eV at the conduction-band bottom), under the conditions of growth that favour the defect most, with a chemical potential, counted from the element at 0 K, of −1.16 eV for Te, in equilibrium with O₂ gas at 1000 K and 1 bar and solid TeO₂ from the Materials Project. Under the conditions that favour it least, it costs 1.16 eV more. Where the energy is below zero, the defect would form until it had moved the Fermi level. These energies put the crystal 11 meV per atom above its competing phases of other formulas, which is within the functional's error, so it is taken as level with them, which narrows the chemical potentials' range or fixes them.", "At a charge of −2 the defect can capture a hole from the valence-band top, which frees 2.18 eV. Its luminescence isn't settled, since with the atoms held the charge of −1 didn't stay on the defect, so these numbers are only for information. The atoms then rearrange, by 15.8 amu^½ Å in mass-weighted distance, and give 1.31 eV to phonons, so the emission peaks at 0.87 eV. Of that relaxation, 0.31 eV is the correction for the cell's size, mostly for the ions' polarisation beyond it. The motion and its forces are only those within the cell. An atom moves by 1.5 Å or more, so that distance is too long if a like site lies nearer. By the forces that set off that motion, the phonons' mean energy is 16 meV, and so the Huang–Rhys factor is 82. That makes the band 0.34 eV wide at half its height in the cold, and 0.62 eV at 300 K. The two states' parabolas cross 0.14 eV up, which is the classical barrier to capture without light. Any error in HSE06's gap passes into these energies.", "At a charge of +4 and +1 at least one starting structure didn't settle, or rearranged the whole cell, and is left out. At a charge of −2 or above, the vacancy's holes can bond the anions around it in many ways. So further starting structures brought those anions together, or moved one towards the empty site. The most promising new structures, if any, were also relaxed in r²SCAN+rVV10, and count where it finds them clearly lower. A still lower one isn't ruled out.", "These further numbers aren't settled. Another state at a charge of +4 isn't counted, since the whole cell rearranged. If it is counted, then by r²SCAN+rVV10's own states, at +4, +3, +2, +1, 0, −1, −2, −3 and −4, without the trapped one, (+4/0) lies 0.94 eV above the valence-band top."]}, "run_times": {"this_property": ["Our DFT code, r²SCAN single point, 2 runs (18 atoms): 19 s (48 k-points) and 27 s (150 k-points) on 4 vCPUs (AMD EPYC).", "Our DFT code, r²SCAN single point with band energies (18 atoms, 48 k-points, bands at 72 k-points): 12 s on 16 vCPUs (AMD EPYC).", "Our DFT code, r²SCAN single point with band energies, 3 runs (18 atoms): from 19 s (48 k-points, bands at 27 k-points) to 22 s (72 k-points, bands at 4 k-points) on 4 vCPUs (AMD EPYC), summing to 63 s.", "Our DFT code, HSE06 single point with band energies (18 atoms, 24 k-points, bands at 6 k-points): 81 s on 16 vCPUs (AMD EPYC).", "Our DFT code, r²SCAN DFPT Γ-point phonons, permittivity and Born charges with their ground state (18 atoms, 48 k-points, further k-points of its own for the field's response): 58 s on 16 vCPUs (AMD EPYC).", "pydefect, finite-size charge corrections, 56 runs: 2 to 5 s each on 4 vCPUs, summing to 2.2 min.", "Its runs, timed or not, include those on the perfect crystal, and any on an element, but not those behind its hull of competing phases."]}}